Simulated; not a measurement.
{"formula": "Rb2GdInO4", "space_group": "P-3m1", "property": "Bader charges", "method": {"name": "r²SCAN, with Bader's analysis of the density", "program": "our DFT code", "known_error": "In our tests on over 100 crystals, our DFT code's and VASP's mean charges of an element differed by 0.01 e in the median, and by about 0.3 e at most, in perchlorates, where our DFT code's match a calculation with all the electrons."}, "notes": ["Sites are numbered by element in the order of the structure's list, and are given only where an element's atoms differ by 0.05 e or more.", "A Bader charge is not an oxidation state: in a salt it's usually smaller, and in an alloy it also counts how the atoms share the space.", "Our own script averages the atoms' charges, and gives any maximum of the density on a bond between two like atoms of a non-metal or metalloid to those atoms.", "The remaining notes are on the crystal's structure and ground state.", "The gap of an oxide of Zn, Cd, In or tetravalent Sn in r²SCAN is often half the real one.", "r²SCAN can choose the wrong magnetic order, or give one to a crystal that really has none."], "structure": {"cell": {"a": 3.448, "c": 12.891}, "sites": [["Rb", "2d", "1/3", "2/3", 0.2561], ["Gd", "1a", 0, 0, 0], ["In", "1b", 0, 0, 0.5], ["O", "2d", "1/3", "2/3", 0.5841], ["O", "2d", "1/3", "2/3", 0.9071]], "relaxed_in": "r²SCAN", "starting_structure": "a calculated one from the Open Quantum Materials Database"}, "values": {"mean_charges_e": {"Rb": 0.81, "Gd": 2.06, "In": 1.85, "O": -1.38}, "charges_of_unlike_sites_e": {"O1": -1.33, "O2": -1.43}, "mean_basin_volumes_Å3": {"Rb": 22.3, "Gd": 14.6, "In": 13.2, "O": 15.1}}, "ground_state": {"method": "r²SCAN", "program": "our DFT code", "energy_above_hull_meV_per_atom": 17, "magnetic_order": "antiferromagnetic"}, "run_times": {"this_property": ["Our DFT code, r²SCAN single point with Bader charges (16 atoms, 288 k-points, spin-polarised): 69 s on 16 vCPUs (Intel Xeon)."]}}